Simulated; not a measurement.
{"formula": "BaFe12O19", "space_group": "P6_3/mmc", "property": "band gap and magnetic moments under pressure", "method": {"name": "r²SCAN+U (U = 2.5 eV on Fe), from cells of slightly less and more volume with the shape and atoms relaxed, at 0 K", "program": "dft", "known_error": "In our tests of r²SCAN on nine mostly stiff crystals without moments, the gap's dE/d ln V was on average 1.0 eV from the measured one and its dE/dP 7 meV per GPa, though a soft crystal's error per GPa can be many times that, and those tests say nothing of a magnet's slopes."}, "notes": ["The remaining notes are on the crystal's structure and ground state.", "In our tests on oxides, the gap in r²SCAN with a U missed measured ones by 0.5 eV on average, and was about as often too wide as too narrow.", "r²SCAN+U can choose the wrong magnetic order, or give one to a crystal that really has none."], "caution": "Some of these results are doubtful; see the notes after them.", "values": {"gap_slope_with_pressure_meV_per_GPa": -17.4, "gap_slope_with_log_volume_eV": 3.14, "least_direct_gap_slope_with_log_volume_eV": null, "log_moment_slope_with_log_volume": 0.1, "hydrostatic_bulk_modulus_GPa": 181}, "structure": {"cell": {"a": 5.912, "c": 23.184}, "sites": [["Ba", "2c", "1/3", "2/3", 0.25], ["Fe", "2a", 0, 0, 0], ["Fe", "2b", 0, 0, 0.25], ["Fe", "4f", "1/3", "2/3", 0.5273], ["Fe", "4f", "1/3", "2/3", 0.6904], ["Fe", "12k", 0.1686, 0.3372, 0.1083], ["O", "4e", 0, 0, 0.1514], ["O", "4f", "1/3", "2/3", 0.0548], ["O", "6h", 0.818, 0.636, 0.25], ["O", "12k", 0.1566, 0.3132, 0.5521], ["O", "12k", 0.4977, -0.0046, 0.1494]], "relaxed_in": "r²SCAN+U (U = 2.5 eV on Fe)", "starting_structure": "a measured one from the Crystallography Open Database"}, "ground_state": {"method": "r²SCAN+U", "program": "dft", "energy_above_hull_meV_per_atom": 0, "band_gap_eV": 1.8, "magnetic_order": "ferrimagnetic"}, "notes_on_the_results": {"notes": ["With 2% less and more volume (steps of 0.02 in ln V), and the shape and atoms relaxed, in the same magnetic order, the pressure changes by +3.78 and −3.45 GPa, which is a bulk modulus of 181 GPa. Each 1% of volume changes a by 0.28% and c by 0.43%.", "The r²SCAN+U gap changes by −64 meV when squeezed and by +61 meV when stretched, so dE/d ln V is 3.14 eV and dE/dP is −17.4 meV per GPa.", "The least direct gap changes by −44 meV when squeezed and by +30 meV when stretched. Those make no single slope. The squeezed side alone gives a dE/d ln V of 2.22 eV and the stretched side 1.51, and neither counts as a result.", "The integral of the spin density's size, which is 1.69 μB per atom, changes by −0.21% when squeezed and by +0.19% when stretched, so d ln m/d ln V is 0.10. The net moment doesn't change."]}, "run_times": {"this_property": ["r²SCAN+U relaxation in a fixed cell, 5 runs (64 atoms, 98 k-points, spin-polarised): from 81 s (2 steps) to 2.0 min (4 steps) on 16 vCPUs (AMD EPYC), summing to 8.9 min.", "r²SCAN+U single point with band energies, 3 runs (64 atoms, 98 k-points, bands at 22 k-points, spin-polarised): 61 to 78 s each on 16 vCPUs (AMD EPYC), summing to 3.4 min.", "Together these used 3.3 vCPU-hours."]}}